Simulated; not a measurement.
{"formula": "BaIF", "space_group": "P4/nmm", "property": "effective masses", "method": {"name": "r²SCAN+rVV10 without spin–orbit coupling or phonons, as the bare bands' conductivity masses, averaged over each edge's carriers at 300 K", "program": "The DFT code and BoltzTraP2 26.3.1", "known_error": "In our tests against HSE06 with spin–orbit coupling, r²SCAN's mean masses were 8% off for the electrons of 12 semiconductors and 13% off for the holes of nine, which were mostly too light."}, "notes": ["A carrier's mass is the harmonic mean over directions.", "The distance to the next band is the least at one k-point, among the states within 0.1 eV of the edge.", "Spin–orbit coupling on its heavy atoms can change the masses markedly.", "Spin–orbit coupling splits a degenerate valence top, and can make the holes' density-of-states mass lighter.", "The remaining notes are on the crystal's structure and ground state.", "The gap of a halide in r²SCAN+rVV10 is typically 25 to 35% too narrow, by our tests.", "With spin–orbit coupling a gap in r²SCAN+rVV10 is usually too narrow, so it needn't be nearer the real one than the gap without."], "structure": {"origin_choice": 2, "cell": {"a": 4.656, "c": 7.885}, "sites": [["Ba", "2c", 0.25, 0.25, 0.1692], ["I", "2c", 0.25, 0.25, 0.6528], ["F", "2a", 0.75, 0.25, 0]], "relaxed_in": "r²SCAN+rVV10", "starting_structure": "a measured one from the Crystallography Open Database"}, "values": {"electron_mass_mₑ": 0.47, "electron_masses_by_direction_mₑ": {"in the ab plane": 0.38, "along c": 0.95}, "electron_density_of_states_mass_mₑ": 0.51, "effective_density_of_conduction_states_at_300_K_per_cm3": 9.1e+18, "conduction_bottom_at": "Γ", "distance_to_the_next_conduction_band_eV": 0.57, "hole_mass_mₑ": 1.8, "hole_masses_by_direction_mₑ": {"in the ab plane": 1.3, "along c": 16}, "hole_density_of_states_mass_mₑ": 3.7, "effective_density_of_valence_states_at_300_K_per_cm3": 1.8e+20, "valence_top_at": "Γ", "distance_to_the_next_valence_band_eV": 0.0}, "ground_state": {"method": "r²SCAN+rVV10", "program": "dft", "energy_above_hull_meV_per_atom": 0, "magnetic_order": "none"}, "notes_on_the_results": {"notes": ["Two bands meet at the valence top."]}, "run_times": {"this_property": ["r²SCAN+rVV10 single point with band energies, 4 runs (6 atoms, 75 k-points): from 4 s (bands at 1 k-point) to 8 s (bands at 126 k-points) on 4 vCPUs (AMD EPYC), summing to 25 s.", "r²SCAN+rVV10 single point with band energies, 3 runs (6 atoms, 75 k-points): from 5 s (bands at 168 k-points) to 7 s (bands at 320 k-points) on 16 vCPUs (AMD EPYC), summing to 18 s.", "BoltzTraP2, band interpolation and Boltzmann transport (6 atoms, 4 bands, 379 irreducible k-points): 12 s on 4 vCPUs (Intel Xeon).", "Together these used 7.3 vCPU-minutes."]}}